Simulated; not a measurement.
{"formula": "KAl3(SO4)2(OH)6", "space_group": "R-3m", "property": "relaxed structure and formation energy", "method": {"name": "r²SCAN", "program": "dft", "known_error": "On oxides and halides in our tests, it missed measured formation enthalpies by 0.07 eV per atom and volumes by 1% on average. Its competing phases and elements may have used any of our builds. Put on one zero, their energies agreed within 0.13 meV per atom in nine of ten, but about one magnetic run in fifty ended in another state."}, "notes": ["The hull is built from a list of measured and predicted phases of these elements, in the same method. Most of those were relaxed by a learned potential and then loosely by DFT, which in a few left the potential's cell as it was.", "The formation energy leaves out zero-point energy, which matters with so much hydrogen.", "A label such as O1 counts that element's sites, in the structure's order.", "Our list of phases has no other structure of this formula, so none was compared.", "The gap in r²SCAN is typically 20 to 30% too narrow, by our tests."], "structure": {"cell": {"a": 6.993, "c": 17.244}, "sites": [["K", "3a", 0, 0, 0], ["Al", "9d", 0.5, 0, 0.5], ["H", "18h", 0.1372, 0.8628, 0.5537], ["S", "6c", 0, 0, 0.3035], ["O", "6c", 0, 0, 0.388], ["O", "18h", 0.1153, 0.8847, 0.726], ["O", "18h", 0.1261, 0.8739, 0.1403]], "relaxed_in": "r²SCAN", "before_relaxation": {"source": "a measured one from the Crystallography Open Database", "space_group": "R-3m", "cell": {"a": 7.02, "c": 17.223}, "sites": [["K", "3a", 0, 0, 0], ["Al", "9d", 0.5, 0, 0.5], ["H", "18h", 0.1593, 0.8407, 0.5467], ["S", "6c", 0, 0, 0.3029], ["O", "6c", 0, 0, 0.3871], ["O", "18h", 0.1155, 0.8845, 0.7266], ["O", "18h", 0.1259, 0.8741, 0.1426]]}}, "values": {"formation_energy_eV_per_atom": -1.997, "energy_above_hull_meV_per_atom": 0, "cohesive_energy_eV_per_atom": 4.74, "band_gap_eV": 6.52, "gap_is_direct": false, "least_direct_gap_eV": 7.03, "density_g_per_cm3": 2.83, "volume_Å3_per_atom": 9.36, "magnetic_order": "none", "dimensions_of_bonding": 3, "is_polar": false, "nearest_neighbours_Å": {"H–O": 0.97, "S–O": 1.46, "Al–O": 1.88, "K–O": 2.83}, "neighbours": {"K": "12 O (6 at 2.83 and 6 at 2.86 Å) [distorted KO₁₂ icosahedron]", "Al": "6 O (4 at 1.88 and 2 at 1.95 Å) [AlO₆ octahedron]", "H": "1 O at 0.97 Å, facing 1 O at 1.94 Å (O–H···O 178°)", "S": "4 O (1 at 1.46 and 3 at 1.49 Å)", "O1": "1 S at 1.46 Å", "O2": "1 S at 1.49 Å, 1 Al at 1.95 Å (S–O–Al 129°) and 1 K at 2.83 Å", "O3": "1 H at 0.97 Å, 2 Al at 1.88 Å (Al–O–Al 137°) and 1 K at 2.86 Å"}, "shortest_distances_of_other_pairs_Å": {"Al–Al": 3.5, "K–Al": 3.51}, "lowest_mixture_of_other_formulas": [{"formula": "Al(SO4)(OH)·3H2O", "space_group": "P-1", "share_of_atoms": 0.392, "formation_energy_eV_per_atom": -1.51, "structure_is_from": "OQMD"}, {"formula": "AlO(OH)", "space_group": "Pnma", "share_of_atoms": 0.277, "formation_energy_eV_per_atom": -2.498, "structure_is_from": "the Materials Project"}, {"formula": "KAl(SO4)2", "space_group": "C2/m", "share_of_atoms": 0.277, "formation_energy_eV_per_atom": -2.059, "structure_is_from": "OQMD"}, {"formula": "K2SO4", "space_group": "Pnma", "share_of_atoms": 0.054, "formation_energy_eV_per_atom": -2.047, "structure_is_from": "the Materials Project"}], "energy_above_that_mixture_meV_per_atom": -33}, "measured": ["Measured at an unlisted temperature: a = 7.020 Å and c = 17.223 Å (Neues Jahrbuch für Mineralogie, Monatshefte, page 406, 1976; COD 9009284). The relaxed volume is 0.7% smaller. In the measured cell, the relaxed fractional coordinates put every atom but H within 0.04 Å of its measured place, and every H within 0.30 Å. A measured place of H is often rough, above all where it was found with X-rays, which hardly see H and put it too near the atom that it is bonded to.", "Measured: density 2.67 g/cm³ (alunite).", "Measured: density 2.69 g/cm³ (alunite).", "Measured: density 2.822 g/cm³ (alunite, 298 K, X-ray).", "Measured: formation enthalpy -5169.8 kJ/mol (alunite, 298 K, synthetic, almost stoichiometric).", "Measured: formation enthalpy -5169.7 kJ/mol, or -2.0608 eV/atom (298.15 K).", "Measured: volume 9.42 Å³/atom (diffraction)."], "notes_on_the_results": {"notes": ["DFT reaches this structure both by itself and after a learned potential has taken the relaxation's first steps. No distortion of lower symmetry was looked for, except any that an order of spins or orbitals brings, so the crystal may be unstable against one.", "Through its 6 O, Al shares corners with 4 Al (Al–O–Al 137°) and 2 S. Through its 4 O, S shares corners with 3 Al. That count leaves out K.", "The formation energy is relative to bcc K, fcc Al, H₂ molecules, orthorhombic S₈ and O₂ molecules.", "The relaxed crystal is itself among the listed phases, and the Materials Project or the COD lists a sample in its space group.", "No moments survive from a start with parallel spins.", "The band gap is indirect, from the zone-boundary point k = (0.5, 0, 0.5) to Γ. The least direct gap lies at Γ. Here k is in the reciprocal axes of the conventional cell."]}, "run_times": {"relaxation_and_ground_state": ["r²SCAN single point, 3 runs (26 atoms): from 12 s (196 k-points) to 17 s (50 k-points, spin-polarised) on 4 vCPUs (AMD EPYC), summing to 46 s.", "r²SCAN relaxation (26 atoms, 50 k-points, 6 steps): 12 s on 16 vCPUs (Intel Xeon).", "r²SCAN relaxation (26 atoms, 3×3×3 k-mesh, 10 steps): 23 s on 4 vCPUs (AMD EPYC).", "r²SCAN single point with band energies (26 atoms, 50 k-points, bands at 33 k-points): 9 s on 16 vCPUs (Intel Xeon).", "r²SCAN single point with band energies (26 atoms, 50 k-points, bands at 8 k-points): 6 s on 4 vCPUs (AMD EPYC).", "Together these used 11 vCPU-minutes."]}}